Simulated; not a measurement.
{"formula": "CaNi2Cu", "space_group": "R3m", "property": "electric field gradients and quadrupole couplings", "method": {"name": "r²SCAN", "program": "our DFT code", "known_error": "In our tests on 74 crystals, none a known magnet or with a U, 83 quadrupole couplings lay typically 10% from the measured ones, but small ones can be far off, and in four salts with nearly degenerate d orbitals Fe's Mössbauer splittings were mostly 1.6 to 3 times too large."}, "notes": ["The gradients are for atoms at rest. Vzz is the tensor's principal value of largest size. A coupling is the size of eQVzz/h, for the isotope's tabulated quadrupole moment Q (Stone, IAEA, INDC(NDS)-0833, 2021). A site's number counts its element's sites in the structure's order.", "The gradients are those of the magnetic state, whose order, uneven filling of the orbitals or slight distortion can give a site a gradient or an asymmetry that the structure's symmetry forbids. Where it makes a site's atoms differ, the largest is given. An NQR line leaves out the hyperfine field of that order, which would split it."], "caution": "Some of these results are doubtful; see the notes after them.", "structure": {"cell": {"a": 4.025, "c": 14.458}, "sites": [["Ca", "3a", 0, 0, 0], ["Ni", "3a", 0, 0, 0.1898], ["Ni", "3a", 0, 0, 0.5103], ["Cu", "3a", 0, 0, 0.8082]], "relaxed_in": "r²SCAN", "starting_structure": "a calculated one from the Alexandria database"}, "values": {"sites": {"Ca": {"Vzz_1e21_V_per_m2": -3.83, "asymmetry": 0.0, "isotope": "43Ca", "quadrupole_coupling_size_MHz": 3.78, "highest_NQR_line_MHz": 0.809}, "Ni1": {"Vzz_1e21_V_per_m2": -2.0, "asymmetry": 0.0, "isotope": "61Ni", "quadrupole_coupling_size_MHz": 7.84, "highest_NQR_line_MHz": 3.92}, "Ni2": {"Vzz_1e21_V_per_m2": -3.49, "asymmetry": 0.0, "isotope": "61Ni", "quadrupole_coupling_size_MHz": 13.7, "highest_NQR_line_MHz": 6.83}, "Cu": {"Vzz_1e21_V_per_m2": 5.56, "asymmetry": 0.0, "Vzz_axis": "along c", "isotope": "63Cu", "quadrupole_coupling_size_MHz": 29.6, "highest_NQR_line_MHz": 14.8}}}, "ground_state": {"method": "r²SCAN", "program": "our DFT code", "energy_above_hull_meV_per_atom": 60, "magnetic_order": "ferromagnetic", "kind_of_order_is_decided_in_this_method": false}, "notes_on_the_results": {"notes": ["By Löwdin's projections, Cu's d orbitals hold 9.75 electrons, and dxy + dx²−y² − (dxz + dyz)/2 − dz² is −0.05, with z along the axis of Vzz. These counts move charge from anions to cations, so they compare only between sites with like neighbours, and to about 0.03 electron. A positive imbalance makes Vzz more positive, but uneven p orbitals, which aren't counted, often outweigh it.", "The gradient at Ni1 and Ni2 is less sure than the known error says. In our repeats of gradients over 0.3 × 10²¹ V/m² that passed our other checks, our DFT code's and VASP's sizes differed by over a quarter at 17 of 48 sites of Ni and 12 of 44 of Ir, against 4% of all others.", "At Ca, Ni1 and Ni2, a coarser mesh of k-points may change the gradient by up to a quarter, or by 0.04 × 10²¹ V/m² where it is small.", "The remaining notes are on the crystal's structure and ground state.", "Another structure of this formula, one from OQMD in space group R-3m, lies 58 meV per atom below the crystal.", "The magnetic order is undecided, since the lowest states are too close to rank with confidence. DFT often gives a metal weak moments that the real one lacks, so this one's may not be real."]}, "run_times": {"this_property": ["Our DFT code, r²SCAN single point with electric field gradients, 2 runs (4 atoms, spin-polarised): 90 s (5,600 k-points) and 2.7 min (15,680 k-points) on 16 vCPUs (Intel Xeon).", "Our DFT code, r²SCAN single point (4 atoms, 4,000 k-points, spin-polarised): 86 s on 16 vCPUs (Intel Xeon).", "Together these used 90 vCPU-minutes."]}}